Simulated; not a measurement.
{"formula": "C2H9N4O4PS", "space_group": "P-1", "property": "effective masses", "method": {"name": "r²SCAN+rVV10 without spin–orbit coupling or phonons, as the bare bands' conductivity masses, averaged over each edge's carriers at 300 K", "program": "The DFT code and BoltzTraP2 26.3.1"}, "notes": ["A carrier's mass is the harmonic mean over directions.", "The distance to the next band is the least at one k-point, among the states within 0.1 eV of the edge.", "Values are capped at 50 mₑ. A heavier mass is only rough, and the interpolation's noise can make it far too light.", "Coordinates of k are in the reciprocal axes of the conventional cell.", "The remaining notes are on the crystal's structure and ground state.", "In a crystal of molecules, the gap in r²SCAN+rVV10 was typically 35 to 45% narrower than by G₀W₀ in our tests."], "values": {"electron_mass_mₑ": 5.1, "electron_masses_by_direction_mₑ": {"at 6° from [1−10]": 2.0, "at 16° from the normal to the ab plane": 17, "at 25° from a": 35}, "electron_density_of_states_mass_mₑ": 8.5, "effective_density_of_conduction_states_at_300_K_per_cm3": 6.3e+20, "conduction_bottom_at": "near k = (0.33, 0.4, 0.4)", "distance_to_the_next_conduction_band_eV": 0.16, "hole_mass_mₑ": 6.7, "hole_masses_by_direction_mₑ": {"at 8° from b": 2.9, "at 8° from the normal to the bc plane": 10, "normal to the ab plane": "over 50"}, "hole_density_of_states_mass_mₑ": 6.4, "effective_density_of_valence_states_at_300_K_per_cm3": 4e+20, "valence_top_at": "zone-boundary point k = (0.5, 0, 0.5)", "distance_to_the_next_valence_band_eV": 0.1}, "structure": {"cell": {"a": 4.435, "b": 8.286, "c": 11.371, "alpha": 88.41, "beta": 87.47, "gamma": 87.36}, "sites": [["C", "2i", 0.1094, 0.136, 0.2498], ["C", "2i", 0.1498, 0.649, 0.6295], ["H", "2i", 0.045, 0.8979, 0.2773], ["H", "2i", 0.0717, 0.4189, 0.6933], ["H", "2i", 0.1149, 0.968, 0.6137], ["H", "2i", 0.1634, 0.375, 0.2323], ["H", "2i", 0.3023, 0.4335, 0.5657], ["H", "2i", 0.3103, 0.5932, 0.9245], ["H", "2i", 0.3106, 0.2082, 0.0943], ["H", "2i", 0.2655, 0.2415, 0.8656], ["H", "2i", 0.3642, 0.0043, 0.1305], ["P", "2i", 0.2856, 0.6583, 0.1062], ["O", "2i", 0.0253, 0.721, 0.1861], ["O", "2i", 0.1636, 0.6555, 0.9787], ["O", "2i", 0.422, 0.4969, 0.1464], ["O", "2i", 0.4679, 0.2095, 0.9029], ["N", "2i", -0.0154, 0.9895, 0.6883], ["N", "2i", 0.0376, 0.2916, 0.28], ["N", "2i", 0.1609, 0.4893, 0.6263], ["N", "2i", 0.2906, 0.1171, 0.1545], ["S", "2i", 0.3439, 0.7627, 0.5294]], "relaxed_in": "r²SCAN+rVV10", "starting_structure": "a measured one from the Crystallography Open Database"}, "ground_state": {"method": "r²SCAN+rVV10", "program": "dft", "energy_above_hull_meV_per_atom": 49, "magnetic_order": "none"}, "notes_on_the_results": {"notes": ["Holes, whose edge lies at the zone-boundary point k = (0.5, 0, 0.5): 2.87 mₑ at 8° from b, 10.5 at 8° from the normal to the bc plane and 410 normal to the ab plane, with a harmonic mean of 6.73. Their density-of-states mass, with all bands and valleys, is 6.39 mₑ. At the edge's own wavevector, the next band lies 0.29 eV lower. Among the states within 0.1 eV of the edge, that vertical distance falls to about 0.10 eV."], "on_the_method": {"known_error": "We have no test on crystals of molecules or on bands as narrow as its electrons' and holes', whose masses depend strongly on the functional, and whose real carriers often hop as small polarons."}}, "run_times": {"this_property": ["r²SCAN+rVV10 single point with band energies, 6 runs (42 atoms, 24 k-points): from 7 s (bands at 1 k-point) to 37 s (bands at 320 k-points) on 16 vCPUs, summing to 2.2 min.", "BoltzTraP2, band interpolation and Boltzmann transport (42 atoms, 6 bands, 435 irreducible k-points): 4 s on 4 vCPUs (AMD EPYC).", "Together these used 35 vCPU-minutes."]}}